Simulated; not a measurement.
{"formula": "Ta2O3(TeO3)2", "space_group": "P2_1/c", "property": "Bader charges", "method": {"name": "r²SCAN, with Bader's analysis of the density", "program": "our DFT code", "known_error": "In our tests on over 100 crystals, our DFT code's and VASP's mean charges of an element differed by 0.01 e in the median, and by about 0.3 e at most, in perchlorates, where our DFT code's match a calculation with all the electrons."}, "notes": ["Sites are numbered by element in the order of the structure's list, and are given only where an element's atoms differ by 0.05 e or more.", "A Bader charge is not an oxidation state: in a salt it's usually smaller, and in an alloy it also counts how the atoms share the space.", "Our own script averages the atoms' charges, and gives any maximum of the density on a bond between two like atoms of a non-metal or metalloid to those atoms.", "The values leave out spin–orbit coupling.", "The remaining notes are on the crystal's structure and ground state.", "In a wide-gap oxide of Ti, V, Nb, Ta, Mo or W, the gap in r²SCAN is typically 0 to 15% below the measured edge of absorption, by our tests."], "structure": {"cell": {"a": 7.155, "b": 7.557, "c": 14.731, "beta": 102.78}, "sites": [["Ta", "4e", 0.0538, 0.2011, 0.9329], ["Ta", "4e", 0.3671, 0.0042, 0.5986], ["Te", "4e", 0.1292, 0.6367, 0.8162], ["Te", "4e", 0.461, 0.064, 0.8338], ["O", "2a", 0, 0, 0], ["O", "2d", 0.5, 0, 0.5], ["O", "4e", 0.0946, 0.5923, 0.6886], ["O", "4e", 0.1142, 0.0977, 0.3531], ["O", "4e", 0.1751, 0.6705, 0.0526], ["O", "4e", 0.2076, 0.196, 0.5439], ["O", "4e", 0.2771, 0.0487, 0.7202], ["O", "4e", 0.2845, 0.065, 0.9104], ["O", "4e", 0.3986, 0.657, 0.8327], ["O", "4e", 0.4803, 0.1914, 0.3284]], "relaxed_in": "r²SCAN", "starting_structure": "a measured one from the Crystallography Open Database"}, "values": {"mean_charges_e": {"Ta": 3.09, "Te": 2.45, "O": -1.23}, "charges_of_unlike_sites_e": {"O1": -1.18, "O2": -1.21, "O3": -1.24, "O4": -1.25, "O5": -1.22, "O6": -1.21, "O7": -1.24, "O8": -1.25, "O9": -1.26, "O10": -1.24}, "mean_basin_volumes_Å3": {"Ta": 9.1, "Te": 19.9, "O": 15.1}}, "ground_state": {"method": "r²SCAN", "program": "our DFT code", "energy_above_hull_meV_per_atom": 0, "magnetic_order": "none"}, "run_times": {"this_property": ["Our DFT code, r²SCAN single point with Bader charges (52 atoms, 48 k-points): 41 s on 16 vCPUs (AMD EPYC)."]}}